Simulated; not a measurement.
{"formula": "AgAuSbTe3", "space_group": "P2_1/m", "property": "Mössbauer parameters", "of": {"nucleus": "121Sb"}, "method": {"name": "r²SCAN+rVV10", "program": "dft", "known_error": "In our tests its isomer shifts missed 16 measured ones by 0.5 mm/s on average, and its quadrupole couplings missed 83 measured ones of various elements, three of them Sb's, by 10% in the median."}, "notes": ["The parameters are for atoms at rest. Velocities are for the γ ray of 37.13 keV. The coupling is eQVzz, for the ground level's tabulated quadrupole moment Q of −543 mb (Stone, IAEA, INDC(NDS)-0833, 2021).", "The isomer shift is against InSb, from the density at the nucleus by a straight line that is fitted to the measured shifts of 16 sites. In our tests that line put InSb itself at +0.47 mm/s, and not at zero. How well it ranks similar crystals hasn't been tested.", "Spin–orbit coupling is left out, which can move the gradients at and beside Au, Sb and Te. In our tests it moved some heavy elements' by next to nothing, and Bi's in Bi₂Se₃ by over half."], "structure": {"cell": {"a": 8.296, "b": 4.359, "c": 9.149, "beta": 94.92}, "sites": [["Ag", "2e", 0.1412, 0.25, 0.161], ["Au", "2e", 0.6015, 0.25, 0.5011], ["Sb", "2e", 0.6437, 0.25, 0.1755], ["Te", "2e", 0.1046, 0.25, 0.8511], ["Te", "2e", 0.2108, 0.25, 0.4679], ["Te", "2e", 0.6196, 0.25, 0.8578]], "relaxed_in": "r²SCAN+rVV10", "starting_structure": "a calculated one from the Alexandria database"}, "values": {"sites": {"Sb": {"isomer_shift_mm_per_s": -4.65, "quadrupole_coupling_mm_per_s": 3.14, "Vzz_1e21_V_per_m2": -7.16, "asymmetry": 0.3, "Vzz_axis": "along its bonds to Au and Te"}}}, "ground_state": {"method": "r²SCAN+rVV10", "program": "dft", "energy_above_hull_meV_per_atom": 45, "magnetic_order": "none"}, "notes_on_the_results": {"notes": ["By Löwdin's projections, Sb's valence shell holds 1.89 s and 2.88 p electrons, of which the p orbital along the axis of Vzz holds 1.02 electrons, and the two across it 0.93 each on average. These counts move charge from anions to cations, so they compare only between sites with like neighbours, and to about 0.03 electron. In our tests an imbalance of under 0.2 electron followed the gradient poorly. In a few test crystals an s electron was worth about −19 mm/s of shift, and a p electron +1."]}, "run_times": {"this_property": ["r²SCAN+rVV10 single point with electric field gradients, 2 runs (12 atoms): 14 s (300 k-points) and 20 s (560 k-points) on 16 vCPUs (AMD EPYC).", "r²SCAN+rVV10 single point (12 atoms, 300 k-points): 20 s on 16 vCPUs (AMD EPYC).", "Together these used 14 vCPU-minutes."]}}